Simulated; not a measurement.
{"formula": "SrCa3V4O12", "space_group": "Pm", "property": "dielectric response", "method": {"name": "r²SCAN+U (U = 1 eV on V) finite displacements for the vibrations and the Born charges, by forces and Berry phases, and HSE06 perturbation theory for the electronic permittivity, at 0 K, in its magnetic order", "program": "dft", "known_error": "In our tests of this method on magnetic insulators in which HSE06 gave a value, most of them with a U, the electronic permittivity was typically 5% from the measured one (12 crystals, whose mean errors reached 10%), and the static one typically 7% (15, many measured at room temperature, whose mean errors reached 21%)."}, "notes": ["Perturbation theory here doesn't take r²SCAN with spin, so the electronic permittivity is HSE06's, on the same structure.", "The indices and the reflectance, at normal incidence, hold well below the gap and above the vibrations, and the polarisability is by Clausius and Mossotti's relation. A single permittivity is a mean over directions, and the single index and the reflectance follow from the mean electronic permittivity. The principal indices are listed lowest first, and the birefringence is their spread.", "Tensors have x along a and y in the plane of a and b, and a Born tensor is that of the atom at its site's listed position, with a row for each direction of the field. An element's sites are numbered in the structure's order.", "The listed frequencies are harmonic, at Γ and transverse, with each degenerate set given once. Stability away from Γ wasn't calculated.", "The static permittivity is for a cell that keeps its shape, so it leaves out any part from a piezoelectric strain.", "The remaining notes are on the crystal's structure and ground state.", "r²SCAN+U can choose the wrong magnetic order, or give one to a crystal that really has none.", "A U can give moments to a compound with one d electron that really has none, as it does the metal SrVO₃, and VO₂, whose ions really pair."], "caution": "Some of these results are doubtful; see the notes after them.", "values": {"static_permittivity": 61.6, "electronic_permittivity": 5.8, "ionic_permittivity": 55.8, "refractive_index": 2.41, "principal_refractive_indices": [2.348, 2.405, 2.467], "birefringence": 0.119, "reflectance_below_the_gap": 0.171, "electronic_polarisability_Å3_per_formula_unit": 32.2, "static_permittivity_tensor": [[75.2, 0, -7.9], [0, 40.7, 0], [-7.9, 0, 68.8]], "electronic_permittivity_tensor": [[6.08, 0, 0.06], [0, 5.51, 0], [0.06, 0, 5.8]], "born_charges_e": [{"site": "Sr", "mean": 2.54, "tensor": [[2.56, 0, -0.46], [0, 2.5, 0], [0.19, 0, 2.54]]}, {"site": "Ca1", "mean": 2.54, "tensor": [[2.67, 0, 0.54], [0, 2.45, 0], [-0.19, 0, 2.49]]}, {"site": "Ca2", "mean": 2.52, "tensor": [[2.62, 0, -0.54], [0, 2.45, 0], [0.27, 0, 2.49]]}, {"site": "Ca3", "mean": 2.51, "tensor": [[2.6, 0, 0.55], [0, 2.42, 0], [-0.25, 0, 2.51]]}, {"site": "V1", "mean": 6.45, "tensor": [[6.93, 0.51, -0.93], [-0.04, 6.2, 0.38], [-1.81, -0.71, 6.21]]}, {"site": "V2", "mean": 6.5, "tensor": [[7.07, 0.41, 1.08], [0.18, 6.02, -0.49], [2.03, 0.44, 6.41]]}, {"site": "O1", "mean": -2.89, "tensor": [[-1.79, 0, 0.16], [0, -5.13, 0], [0.27, 0, -1.75]]}, {"site": "O2", "mean": -2.82, "tensor": [[-1.78, 0, -0.13], [0, -4.92, 0], [-0.25, 0, -1.78]]}, {"site": "O3", "mean": -2.83, "tensor": [[-1.76, 0, -0.14], [0, -5.0, 0], [-0.26, 0, -1.73]]}, {"site": "O4", "mean": -2.82, "tensor": [[-1.77, 0, 0.15], [0, -5.02, 0], [0.25, 0, -1.68]]}, {"site": "O5", "mean": -3.17, "tensor": [[-3.97, -0.18, -1.77], [-0.17, -1.8, 0.07], [-2.14, -0.08, -3.75]]}, {"site": "O6", "mean": -3.09, "tensor": [[-3.82, -0.3, 1.63], [-0.1, -1.8, -0.06], [1.96, 0.21, -3.64]]}, {"site": "O7", "mean": -3.04, "tensor": [[-3.96, -0.35, 1.62], [-0.09, -1.78, -0.09], [1.8, 0.21, -3.38]]}, {"site": "O8", "mean": -3.02, "tensor": [[-3.93, -0.33, -1.69], [-0.13, -1.72, 0.07], [-1.84, -0.17, -3.4]]}], "infrared_active_frequencies_cm-1": [100, 125, 126, 129, 136, 146, 148, 157, 169, 172, 185, 186, 188, 192, 195, 205, 210, 214, 221, 223, 225, 238, 244, 270, 274, 294, 301, 311, 318, 323, 333, 338, 345, 353, 364, 392, 405, 417, 435, 450, 462, 465, 475, 477, 486, 524, 526, 541, 544, 546, 549, 566, 566, 577, 714, 761, 782], "permittivity_that_each_adds": [1.4, 0.17, 9.79, 0.82, 2.69, 0.01, 1.8, 0.27, 0.29, 0.69, 0.21, 5.36, 0.15, 0.0, 5.08, 0.78, 1.94, 0.0, 0.54, 8.68, 2.16, 1.41, 0.46, 0.93, 5.64, 0.17, 0.34, 0.03, 0.23, 0.1, 0.29, 0.62, 0.03, 0.41, 0.2, 0.03, 0.04, 0.05, 0.0, 0.01, 0.01, 0.01, 0.0, 0.02, 0.01, 0.06, 0.07, 0.03, 0.1, 0.05, 0.22, 0.63, 0.02, 0.74, 0.02, 0.0, 0.0], "other_optical_frequencies_cm-1": [], "highest_polar_longitudinal_frequency_cm-1": 834}, "structure": {"cell": {"a": 5.313, "b": 7.741, "c": 5.336, "beta": 90.1}, "sites": [["Sr", "1a", 0.0023, 0, -0.0004], ["Ca", "1a", 0.491, 0, 0.5027], ["Ca", "1b", 0.0506, 0.5, 0.0054], ["Ca", "1b", 0.5456, 0.5, 0.5043], ["V", "2c", 0.0192, 0.2525, 0.5052], ["V", "2c", 0.5206, 0.2531, 0.0031], ["O", "1a", 0.042, 0, 0.463], ["O", "1a", 0.5144, 0, 0.0616], ["O", "1b", 0.518, 0.5, 0.9422], ["O", "1b", 0.9982, 0.5, 0.562], ["O", "2c", 0.2447, 0.2346, 0.7909], ["O", "2c", 0.294, 0.2843, 0.2927], ["O", "2c", 0.738, 0.2193, 0.7022], ["O", "2c", 0.7968, 0.2789, 0.2058]], "relaxed_in": "r²SCAN+U (U = 1 eV on V)", "starting_structure": "a calculated one from the Materials Project"}, "ground_state": {"method": "r²SCAN+U", "program": "dft", "energy_above_hull_meV_per_atom": 20, "magnetic_order": "antiferromagnetic"}, "notes_on_the_results": {"notes": ["Of the 55.8 that the ions add to the mean permittivity, 9.79 comes from the vibration at 126 cm⁻¹ (kinetic energy 47% Ca, 20% Sr, 19% O and 14% V), 8.68 from that at 223 cm⁻¹ (46% V and 45% O) and 5.64 from that at 274 cm⁻¹ (55% V and 38% O). The lowest vibration that adds 0.1 or more is at 100 cm⁻¹ (61% O and 33% Ca), and adds 1.40. The polar vibrations' mean frequency, weighted by what each adds and taken over inverse squares, is 175 cm⁻¹.", "The lowest optical vibration's kinetic energy is 61% O and 33% Ca, and the highest one's 100% O.", "Where the gap without exact exchange is narrow or closed, as it is here, HSE06's electronic permittivity can be far off.", "Whether it has a gap depends on its magnetic state, since it is a metal in at least one other that was tried.", "For comparison, the crystal was relaxed again and calculated wholly in PBEsol, with a U of 2.4 eV on V. Its volume there is 1.2% smaller. Its gap on the k-mesh is then 0.30 eV. That gives a mean electronic permittivity of 9.10 and a static one of 55.2, with the lowest vibration at 107 cm⁻¹. That relaxation, and any run in PBEsol with phonons or Berry phases, count in this record's times, but not in its values."]}, "run_times": {"this_property": ["r²SCAN+U finite-difference Γ-point phonons with their ground state (20 atoms, 200 k-points, spin-polarised): 2.2 h on 16 vCPUs (Intel Xeon).", "r²SCAN+U single point with Berry-phase polarisation, 69 runs (20 atoms, 245 k-points, spin-polarised): 56 s to 4.8 min each on 16 vCPUs (Intel Xeon), summing to 2.0 h.", "HSE06 single point (20 atoms, 36 k-points, spin-polarised): 20 min on 16 vCPUs (Intel Xeon).", "HSE06 DFPT permittivity and Born charges with their ground state (20 atoms, 36 k-points, further k-points of its own for the field's response, spin-polarised): 11 min on 32 vCPUs (Intel Xeon).", "PBEsol+U single point, 4 runs (20 atoms, spin-polarised): from 22 s to 49 s (both of those: 36 k-points) on 4 vCPUs (Intel Xeon), summing to 2.0 min.", "PBEsol+U single point, 2 runs (20 atoms, spin-polarised): 65 s (200 k-points) and 66 s (192 k-points) on 16 vCPUs (Intel Xeon).", "PBEsol+U search for the lowest filling of the orbitals, 2 runs (20 atoms, 12 k-points, spin-polarised, light settings): 32 to 66 s each on 4 vCPUs (Intel Xeon).", "PBEsol+U relaxation (20 atoms, 90 k-points, spin-polarised, 7 steps): 2.5 min on 16 vCPUs (Intel Xeon).", "PBEsol+U single point with band energies, 3 runs (20 atoms, 200 k-points, spin-polarised): from 49 s (bands at 30 k-points) to 2.5 min (bands at 51 k-points) on 16 vCPUs (Intel Xeon), summing to 5.0 min.", "PBEsol+U DFPT Γ-point phonons, permittivity and Born charges with their ground state (20 atoms, 200 k-points, further k-points of its own for the field's response, spin-polarised): 30 min on 16 vCPUs (Intel Xeon).", "Together these used 90 vCPU-hours."]}}